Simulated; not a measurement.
{"formula": "Li2SrCaCl6", "space_group": "R3", "property": "orbital make-up of the electronic states", "method": {"name": "r²SCAN+rVV10, with Löwdin's projections of the states", "program": "our DFT code", "known_error": "In our tests on 61 crystals, our DFT code and VASP agreed within 0.05 eV on a centre and 1 point on a share nine times in ten, but another choice of orbitals often changes a share by 10 to 60% of itself, and typically moves a centre by 0.1 eV, or by 0.3 for an early metal's d and 0.7 for a metal's p."}, "notes": ["Our DFT code projects the states on free atoms' orbitals, made orthogonal by Löwdin's method, and our own script averages over energy, so counts and shares are approximate.", "A shell's centre is the mean energy of the middle 80% of its filled states, over all its element's atoms, and its marks are the means around their 10% and 90% points. Its count includes its share of the bonds, so a formally empty shell has one too.", "Energies are from the valence-band top, and states are counted down to −17 eV. A shell may have gaps between its marks, so its centre is a mean and needn't be a level. Weight in a distant band can pull a mark far out, and the centre too.", "The shares of the highest filled and the lowest empty state are means over any states that are degenerate with them. Those within 0.3 eV can differ, since a flatter band nearby can outweigh that state.", "The empty d shells of Sr and Ca are projected on for the shares, and not for the counts.", "The d shells of Sr and Ca are wide enough to take in part of the neighbours' states, so their weight in the filled states can be too high.", "The remaining notes are on the crystal's structure and ground state.", "The gap of a halide in r²SCAN+rVV10 is typically 25 to 35% too narrow, by our tests."], "caution": "Some of these results are doubtful; see the notes after them.", "structure": {"cell": {"a": 6.752, "c": 17.897}, "sites": [["Li", "3a", 0, 0, 0], ["Li", "3a", 0, 0, 0.4964], ["Sr", "3a", 0, 0, 0.2078], ["Ca", "3a", 0, 0, 0.7002], ["Cl", "9b", 0.0051, 0.3733, 0.7605], ["Cl", "9b", 0.0085, 0.6084, 0.2624]], "relaxed_in": "r²SCAN+rVV10", "starting_structure": "a calculated one from the Alexandria database"}, "values": {"filled_shells": {"Cl 3p": {"electrons_per_atom": 5.8, "centre_eV": -1.11, "lower_mark_eV": -2.2, "upper_mark_eV": -0.3}}, "shares_within_0.3_eV_of_the_valence_band_top_percent": {"Cl 3p": 98, "Sr 4d": 1, "Ca 3d": 1, "the rest": 1}, "shares_within_0.3_eV_of_the_conduction_band_bottom_percent": {"Sr 4d": 7, "Ca 3d": 5, "Cl 3p": 3, "the rest": 85}, "shares_of_the_highest_filled_state_percent": {"Cl 3p": 99, "the rest": 1}, "shares_of_the_lowest_empty_state_percent": {"Sr 4d": 5, "Ca 3d": 2, "Cl 3p": 1, "the rest": 92}}, "ground_state": {"method": "r²SCAN+rVV10", "program": "our DFT code", "energy_above_hull_meV_per_atom": 42, "magnetic_order": "none"}, "notes_on_the_results": {"notes": ["The rest of the states lies in shells that aren't named, such as most elements' outer s, or in no orbital, as between the atoms. At the conduction-band bottom it is so large that the named shells are a poor description. Most metals' empty p shells aren't projected on, so their neighbours' counts and shares take in part of that weight."]}, "run_times": {"this_property": ["Our DFT code, r²SCAN+rVV10 single point with density of states, 2 runs (10 atoms, 5×5×5 k-mesh, 10×10×10 k-mesh for the density of states): 32 to 36 s each on 16 vCPUs (Intel Xeon).", "Of these, the runs added for the analysis of the shells (methods run: r²SCAN+rVV10) used 9.6 vCPU-minutes.", "Of these, the runs added for the analysis of the band edges (methods run: r²SCAN+rVV10) used 8.5 vCPU-minutes.", "A calculation may also rest on runs that weren't added for it."]}}